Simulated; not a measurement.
{"formula": "Ba4LaPu3O12", "space_group": "C2/m", "property": "Bader charges", "method": {"name": "r²SCAN+U (U = 1 eV on Pu), with Bader's analysis of the density", "program": "our DFT code", "known_error": "In our tests on over 100 crystals, our DFT code's and VASP's mean charges of an element differed by 0.01 e in the median, and by about 0.3 e at most, in perchlorates, where our DFT code's match a calculation with all the electrons."}, "notes": ["Sites are numbered by element in the order of the structure's list, and are given only where an element's atoms differ by 0.05 e or more.", "A Bader charge is not an oxidation state: in a salt it's usually smaller, and in an alloy it also counts how the atoms share the space.", "Our own script averages the atoms' charges, and gives any maximum of the density on a bond between two like atoms of a non-metal or metalloid to those atoms.", "The values leave out spin–orbit coupling.", "The remaining notes are on the crystal's structure and ground state.", "With spin–orbit coupling a gap in r²SCAN+U is usually too narrow, so it needn't be nearer the real one than the gap without.", "r²SCAN+U can choose the wrong magnetic order, or give one to a crystal that really has none.", "With a U, an order of the f orbitals can distort a crystal far more than it really does."], "caution": "The crystal's structure or ground state is in some doubt; see the notes after the results.", "structure": {"cell": {"a": 8.791, "b": 12.549, "c": 7.658, "beta": 125.01}, "sites": [["Ba", "2a", 0, 0, 0], ["Ba", "2b", 0, 0.5, 0], ["Ba", "4f", 0.25, 0.25, 0.5], ["La", "2c", 0, 0, 0.5], ["Pu", "2d", 0, 0.5, 0.5], ["Pu", "4e", 0.25, 0.25, 0], ["O", "4g", 0, 0.2882, 0], ["O", "4i", 0.3047, 0, 0.5738], ["O", "8j", 0.0818, 0.133, 0.7564], ["O", "8j", 0.1583, 0.377, 0.7403]], "relaxed_in": "r²SCAN+U (U = 1 eV on Pu)", "starting_structure": "a calculated one from the Alexandria database"}, "values": {"mean_charges_e": {"Ba": 1.58, "La": 2.09, "Pu": 2.45, "O": -1.31}, "charges_of_unlike_sites_e": {"Pu1": 2.55, "Pu2": 2.4, "O1": -1.34, "O2": -1.28, "O3": -1.34, "O4": -1.3}, "mean_basin_volumes_Å3": {"Ba": 24.6, "La": 17.7, "Pu": 15.5, "O": 15.3}}, "ground_state": {"method": "r²SCAN+U", "program": "our DFT code", "energy_above_hull_meV_per_atom": 30, "magnetic_order": "antiferromagnetic"}, "notes_on_the_results": {"notes": ["The remaining notes are on the crystal's structure and ground state.", "The crystal's relaxation began in space group Im-3m with 20 atoms in the primitive cell, and didn't keep that symmetry.", "The ground state's moments on plutonium are the spins alone, without the orbital moments that spin–orbit coupling brings. The real moments on plutonium, and their order, may be quite different, or they may vanish.", "The ground state's band edges weren't searched for again with spin–orbit coupling, so its gap with that may be too wide."]}, "run_times": {"this_property": ["Our DFT code, r²SCAN+U single point with Bader charges (40 atoms, 54 k-points, spin-polarised): 99 s on 16 vCPUs (AMD EPYC)."]}}